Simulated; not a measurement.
{"formula": "CoTeO4", "space_group": "P2_1/c", "property": "dielectric response", "method": {"name": "r²SCAN+U (U = 2.3 eV on Co) finite displacements for the vibrations and the Born charges, by forces and Berry phases, and HSE06 perturbation theory for the electronic permittivity, at 0 K, in its magnetic order", "program": "dft", "known_error": "In our tests of this method on magnetic insulators in which HSE06 gave a value, most of them with a U, the electronic permittivity was typically 5% from the measured one (12 crystals, whose mean errors reached 10%), and the static one typically 7% (15, many measured at room temperature, whose mean errors reached 21%)."}, "notes": ["Perturbation theory here doesn't take r²SCAN with spin, so the electronic permittivity is HSE06's, on the same structure.", "The indices and the reflectance, at normal incidence, hold well below the gap and above the vibrations, and the polarisability is by Clausius and Mossotti's relation. A single permittivity is a mean over directions, and the single index and the reflectance follow from the mean electronic permittivity. The principal indices are listed lowest first, and the birefringence is their spread.", "Tensors have x along a and y in the plane of a and b, and a Born tensor is that of the atom at its site's listed position, with a row for each direction of the field. An element's sites are numbered in the structure's order.", "The listed frequencies are harmonic, at Γ and transverse, with each degenerate set given once. Stability away from Γ wasn't calculated.", "The values leave out spin–orbit coupling.", "The remaining notes are on the crystal's structure and ground state.", "In our tests on oxides, the gap in r²SCAN with a U missed measured ones by 0.5 eV on average, and was about as often too wide as too narrow.", "r²SCAN+U can choose the wrong magnetic order, or give one to a crystal that really has none."], "caution": "Some of these results are doubtful; see the notes after them.", "values": {"static_permittivity": 11.8, "electronic_permittivity": 4.36, "ionic_permittivity": 7.45, "refractive_index": 2.09, "principal_refractive_indices": [2.051, 2.071, 2.144], "birefringence": 0.094, "reflectance_below_the_gap": 0.124, "electronic_polarisability_Å3_per_formula_unit": 8.49, "static_permittivity_tensor": [[9.82, 0, -2.2], [0, 12.7, 0], [-2.2, 0, 12.9]], "electronic_permittivity_tensor": [[4.3, 0, 0.17], [0, 4.29, 0], [0.17, 0, 4.51]], "born_charges_e": [{"site": "Co", "mean": 2.28, "tensor": [[2.4, 0.54, 0.3], [0.4, 2.2, -0.4], [0.19, -0.03, 2.23]]}, {"site": "Te", "mean": 5.42, "tensor": [[4.55, 0.19, -0.69], [1.17, 5.6, 0.28], [-0.65, -0.47, 6.12]]}, {"site": "O1", "mean": -1.72, "tensor": [[-1.72, 0.4, -0.11], [0.32, -1.7, -0.18], [-0.03, -0.2, -1.75]]}, {"site": "O2", "mean": -2.13, "tensor": [[-1.76, -0.63, 0.31], [-0.61, -2.2, 0.94], [0.26, 0.81, -2.42]]}], "infrared_active_frequencies_cm-1": [148, 149, 162, 171, 187, 246, 248, 277, 277, 291, 302, 325, 347, 445, 480, 505, 516, 638, 655, 723, 728], "permittivity_that_each_adds": [0.01, 0.23, 0.01, 0.12, 0.12, 0.13, 1.39, 1.63, 0.57, 0.3, 0.07, 0.8, 0.08, 0.61, 0.0, 0.18, 0.37, 0.38, 0.33, 0.11, 0.0], "other_optical_frequencies_cm-1": [113, 266, 267, 363, 389, 397, 503, 546, 612, 628, 689, 754], "highest_polar_longitudinal_frequency_cm-1": 763}, "structure": {"cell": {"a": 5.584, "b": 4.679, "c": 5.568, "beta": 112.35}, "sites": [["Co", "2a", 0, 0, 0], ["Te", "2d", 0.5, 0, 0.5], ["O", "4e", 0.1768, 0.1795, 0.3658], ["O", "4e", 0.3547, 0.7219, 0.6756]], "relaxed_in": "r²SCAN+U (U = 2.3 eV on Co)", "starting_structure": "a calculated one from the Materials Project"}, "ground_state": {"method": "r²SCAN+U", "program": "dft", "energy_above_hull_meV_per_atom": 0, "magnetic_order": "antiferromagnetic"}, "notes_on_the_results": {"notes": ["Of the 7.45 that the ions add to the mean permittivity, 1.63 comes from the vibration at 277 cm⁻¹ (kinetic energy 79% O and 14% Te), 1.39 from that at 248 cm⁻¹ (67% O, 17% Co and 16% Te) and 0.80 from that at 325 cm⁻¹ (47% Co, 28% O and 25% Te). The lowest vibration that adds 0.1 or more is at 149 cm⁻¹ (63% Co and 30% Te), and adds 0.23. The polar vibrations' mean frequency, weighted by what each adds and taken over inverse squares, is 285 cm⁻¹.", "The lowest optical vibration's kinetic energy is 100% O, and the highest one's 100% O.", "Where the gap without exact exchange is narrow or closed, as it is here, HSE06's electronic permittivity can be far off.", "The structure's symmetry forbids piezoelectricity.", "For comparison, the crystal was relaxed again and calculated wholly in PBEsol, with a U of 3.32 eV on Co. Its volume there is 0.1% smaller. Its gap on the k-mesh is then 0.68 eV. That gives a mean electronic permittivity of 6.01 and a static one of 14.2, with the lowest vibration at 108 cm⁻¹. That relaxation, and any run in PBEsol with phonons or Berry phases, count in this record's times, but not in its values."]}, "run_times": {"this_property": ["r²SCAN+U finite-difference Γ-point phonons with their ground state (24 atoms, 105 k-points, spin-polarised): 27 min on 16 vCPUs (Intel Xeon).", "r²SCAN+U single point with Berry-phase polarisation, 19 runs (24 atoms, 224 k-points, spin-polarised): 41 s to 4.4 min each on 16 vCPUs, summing to 41 min.", "HSE06 single point (24 atoms, 36 k-points, spin-polarised): 11 min on 16 vCPUs (Intel Xeon).", "HSE06 DFPT permittivity and Born charges with their ground state (24 atoms, 36 k-points, further k-points of its own for the field's response, spin-polarised): 11 min on 32 vCPUs (AMD EPYC).", "PBEsol+U single point, 4 runs (24 atoms, spin-polarised): from 10 s (24 k-points, light settings) to 18 s (32 k-points) on 4 vCPUs (AMD EPYC), summing to 55 s.", "PBEsol+U single point, 2 runs (24 atoms, spin-polarised): 16 s (144 k-points) and 17 s (192 k-points) on 16 vCPUs (AMD EPYC).", "PBEsol+U search for the lowest filling of the orbitals, 2 runs (24 atoms, 12 k-points, spin-polarised, light settings): 9 to 40 s each on 4 vCPUs (AMD EPYC).", "PBEsol+U relaxation (24 atoms, 72 k-points, spin-polarised, 6 steps): 22 s on 16 vCPUs (AMD EPYC).", "PBEsol+U single point with band energies, 3 runs (24 atoms, 144 k-points, spin-polarised): from 16 s (bands at 20 k-points) to 40 s (bands at 153 k-points) on 16 vCPUs (AMD EPYC), summing to 72 s.", "PBEsol+U DFPT Γ-point phonons, permittivity and Born charges with their ground state (24 atoms, 144 k-points, further k-points of its own for the field's response, spin-polarised): 12 min on 16 vCPUs (Intel Xeon).", "Together these used 31 vCPU-hours."]}}